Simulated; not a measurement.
{"material": "amorphous SiO₂/largely crystalline HfO₂ with an oxide layer of 75% Sn and 25% Mg", "family": "dipole layers between amorphous silica and largely crystalline hafnia", "design": {"dopant": "Sn", "codopant": "Mg", "share": 25}, "added_cations_1e14_per_cm2": {"Mg": 1.81, "Sn": 5.44}, "method": "Learned potentials made this structure. NEP89 quenched the two films, and PET-MAD relaxed them, and then, with every mass set to 25 u, melted the middle of the stack at 5000 K, held it at 3200 K for 4.5 ps, cooled it to 1400 K in 9 ps and then to 100 K, and relaxed it. r²SCAN at 500 eV (PAW, Γ point, dipole correction) then relaxed it for up to 12 steps, towards 0.12 eV/Å. Atoms tagged 0 stayed where the potentials put them, and those tagged 2 moved as one body. The undoped stacks' and crystalline oxides' values were calculated beforehand in the DFT code, with the same PAW files. A threshold shift is the vacuum step of a blank, which is the same stack with a layer of HfO₂, less this stack's.", "check_against_measurements": "This method missed its check: for six elements, differences between mean shifts were 0.32 V off, where 0.25 was allowed and predicting no change gives 0.44. That supports a large change's direction, and not its size. The other quantities are unchecked. No measured shift was compared for Sn.", "limits": "There is no silicon channel, gate metal or fixed charge, and the layer was put at the interface by hand. The potentials have no explicit long-range electrostatics. PET-MAD's energies favour large dipoles more than r²SCAN's do, so it probably exaggerates differences between layers. The slab's free faces can set its gap. The melt's height is fixed by an assumed volume for each oxide, which the added thickness mostly repeats.", "note": "This is one small glass. Its step scatters from glass to glass by 0.6 to 1.2 V, depending on the layer, so only the mean of many is a prediction. A state's shares are as the DFT code divides it among the atoms, and another division would give other shares.", "zero_of_the_shifts": "The blank only adds HfO₂ to HfO₂, which should shift nothing, yet its vacuum step lies 0.26 ± 0.05 V from that of the stack with no layer, for an unknown cause. So the zero of these shifts is unsure by about that much, and those from the blank were mostly more negative than the measured ones. This layer's mean shift is negative from the blank and positive from the stack with no layer, so the calculation doesn't show which way it moves a threshold.", "threshold_shift_of_all_cells_V": {"mean": -0.098, "standard_error": 0.077, "cells": 116, "mean_from_the_stack_with_no_layer": 0.179}, "r2SCAN": {"vacuum_step_hafnia_less_silica_eV": -1.326, "slab_gap_eV": 2.276, "highest_filled_state_shares": {"O": 0.94, "Si": 0.04, "Hf": 0.0, "Sn": 0.0, "Mg": 0.02}, "lowest_empty_state_shares": {"O": 0.56, "Si": 0.03, "Hf": 0.07, "Sn": 0.33, "Mg": 0.0}, "threshold_shift_V": -0.503, "largest_force_left_eV_per_angstrom": 0.869, "dopants": {"Mg": {"effective_coordination_number": 4.08, "oxygen_bond_angstrom": 2.069, "share_of_its_oxygens_on_Si": 0.71, "share_of_its_oxygens_on_Hf": 0.0}, "Sn": {"effective_coordination_number": 4.88, "oxygen_bond_angstrom": 2.027, "share_of_its_oxygens_on_Si": 0.48, "share_of_its_oxygens_on_Hf": 0.52}}, "Si_O_Si_bridges": 39, "oxygens_on_one_Si": 18, "O_O_bonds": 0}, "structure_from_the_learned_potentials": {"cell_angstrom": [10.5, 10.5, 29.0], "elements": "O O Si O O Si O O O O Si Si O Si O O Si Si Si O Si O O O Si Si O O O O Si Si O O O O Si O O O O O Si O Si Si O Si O O O O Si O O O O O O O O Si O Si Si Si O O Si O O O O O Hf O O O O O O Hf Hf Hf Hf O Hf Hf O O O O O O O Hf O Hf O O O O O O Hf O Hf Hf O O Hf O Hf O O O O O Hf Hf Hf O O Hf O O O Hf O O O Hf Hf O O Hf O O O O Hf Hf O O Sn Mg O Sn O Mg O O Sn O O O O Sn Sn O O O O O O Sn", "tags": "1001110011011110011100101001010001101000000101000011000101100111111101012112212121111221111122222121122112221122212211111111222211122122121122221111111111111111111111", "positions_angstrom": [[0.722, 7.756, 15.893], [4.109, 6.675, 7.383], [1.584, 4.051, 7.907], [8.612, 9.414, 14.7], [0.072, 6.472, 10.388], [3.206, 3.849, 10.523], [2.352, 7.379, 5.63], [8.678, 5.124, 7.524], [3.898, 2.501, 9.899], [8.899, 3.797, 9.609], [1.629, 8.667, 6.351], [9.816, 4.673, 14.144], [0.281, 8.917, 13.222], [0.822, 0.637, 10.54], [5.647, 9.789, 14.817], [1.655, 8.47, 7.977], [7.398, 9.168, 8.44], [3.056, 9.68, 11.464], [7.263, 9.94, 11.388], [2.984, 3.996, 14.948], [3.836, 0.393, 6.208], [2.869, 3.189, 7.439], [1.832, 0.218, 11.752], [0.127, 3.354, 7.742], [9.537, 9.909, 13.485], [7.943, 5.652, 6.16], [7.91, 9.407, 5.34], [1.775, 1.14, 9.312], [6.96, 10.434, 7.519], [0.017, 9.829, 10.022], [5.672, 6.67, 7.803], [6.789, 10.482, 5.899], [5.194, 10.15, 5.658], [3.928, 10.379, 10.275], [6.305, 9.009, 12.29], [5.534, 3.272, 6.565], [5.22, 8.927, 13.492], [0.074, 8.82, 5.863], [6.182, 8.06, 8.499], [6.534, 6.389, 6.472], [7.602, 4.289, 5.287], [2.514, 9.981, 5.956], [3.943, 3.288, 6.209], [6.626, 0.871, 11.049], [9.007, 8.393, 6.065], [2.147, 7.879, 16.675], [3.984, 0.674, 7.814], [2.973, 6.073, 6.377], [8.116, 2.613, 7.19], [3.692, 1.853, 5.454], [2.224, 6.328, 13.234], [1.984, 4.361, 9.485], [9.042, 3.619, 8.038], [3.614, 4.779, 5.555], [7.008, 1.477, 5.254], [1.646, 8.074, 18.211], [8.846, 6.849, 5.513], [4.34, 5.023, 10.722], [2.417, 3.764, 11.898], [8.65, 8.45, 7.664], [5.913, 5.393, 8.771], [3.421, 1.076, 9.283], [10.326, 1.758, 11.145], [9.68, 2.099, 12.588], [6.616, 2.288, 11.836], [5.952, 5.006, 10.382], [9.97, 5.943, 13.102], [6.34, 3.458, 10.787], [7.038, 2.917, 6.024], [7.734, 9.359, 9.969], [1.665, 5.462, 7.128], [5.478, 2.078, 12.984], [0.418, 5.979, 23.739], [9.227, 0.708, 18.298], [2.998, 0.821, 19.65], [8.058, 7.72, 21.731], [5.338, 0.725, 21.926], [3.513, 1.139, 15.2], [8.103, 2.468, 23.685], [0.396, 5.052, 15.312], [0.413, 2.479, 23.744], [8.448, 10.386, 16.399], [4.908, 7.774, 19.453], [0.144, 2.395, 18.555], [1.871, 4.456, 16.548], [0.411, 9.481, 23.746], [6.81, 4.219, 23.312], [8.112, 7.666, 19.56], [9.436, 9.378, 20.103], [6.676, 9.176, 19.804], [7.05, 5.963, 11.01], [3.875, 5.985, 20.007], [8.058, 4.217, 21.727], [8.103, 9.465, 23.691], [5.338, 4.224, 21.922], [1.56, 7.73, 23.317], [0.088, 0.727, 21.928], [0.079, 9.355, 18.362], [2.808, 7.736, 21.73], [1.658, 2.506, 19.873], [6.649, 4.233, 17.962], [8.058, 0.716, 21.732], [5.338, 7.728, 21.924], [6.753, 2.209, 19.475], [5.197, 2.788, 18.18], [0.086, 7.729, 21.93], [4.222, 2.475, 22.212], [6.809, 7.72, 23.315], [4.112, 0.986, 17.934], [1.19, 2.47, 16.67], [1.558, 0.729, 23.32], [8.108, 5.964, 23.686], [9.474, 2.474, 22.214], [9.088, 3.63, 17.791], [5.662, 2.473, 23.739], [2.854, 9.481, 23.69], [2.476, 8.255, 10.936], [10.338, 3.47, 13.189], [8.035, 4.141, 19.506], [4.914, 10.052, 16.625], [7.676, 3.453, 16.279], [1.096, 4.532, 18.449], [8.376, 1.727, 15.805], [7.647, 0.432, 19.578], [2.809, 4.227, 21.726], [2.859, 5.98, 23.681], [2.856, 2.482, 23.688], [9.476, 5.973, 22.213], [8.38, 4.522, 14.812], [8.84, 8.499, 17.77], [4.785, 8.346, 17.605], [9.472, 9.476, 22.217], [6.807, 0.72, 23.317], [10.144, 0.936, 13.683], [5.665, 5.973, 23.736], [4.226, 5.976, 22.208], [9.063, 5.878, 19.982], [0.088, 4.224, 21.928], [3.958, 9.554, 20.095], [1.352, 0.452, 18.557], [1.563, 4.227, 23.315], [4.221, 9.477, 22.215], [5.66, 9.472, 23.743], [2.809, 0.734, 21.733], [0.916, 8.107, 9.741], [8.75, 5.62, 10.206], [3.834, 9.5, 12.86], [2.719, 4.296, 19.666], [2.819, 9.337, 16.188], [1.118, 5.191, 11.693], [5.747, 2.519, 16.204], [8.658, 10.083, 12.165], [0.668, 7.216, 14.046], [0.103, 10.249, 16.395], [6.509, 6.584, 19.35], [8.097, 2.406, 12.544], [9.321, 2.63, 20.114], [3.882, 5.856, 14.267], [1.776, 0.672, 15.969], [4.978, 7.432, 14.017], [2.896, 6.462, 16.218], [4.136, 2.583, 20.049], [6.725, 0.043, 17.495], [3.6, 3.986, 17.822], [5.397, 4.626, 14.337], [4.574, 2.794, 14.54]]}, "structure_after_r2SCAN": {"cell_angstrom": [10.5, 10.5, 29.0], "elements": "O O Si O O Si O O O O Si Si O Si O O Si Si Si O Si O O O Si Si O O O O Si Si O O O O Si O O O O O Si O Si Si O Si O O O O Si O O O O O O O O Si O Si Si Si O O Si O O O O O Hf O O O O O O Hf Hf Hf Hf O Hf Hf O O O O O O O Hf O Hf O O O O O O Hf O Hf Hf O O Hf O Hf O O O O O Hf Hf Hf O O Hf O O O Hf O O O Hf Hf O O Hf O O O O Hf Hf O O Sn Mg O Sn O Mg O O Sn O O O O Sn Sn O O O O O O Sn", "tags": "1001110011011110011100101001010001101000000101000011000101100111111101012112212121111221111122222121122112221122212211111111222211122122121122221111111111111111111111", "positions_angstrom": [[0.074, 7.98, 15.226], [4.109, 6.675, 7.383], [1.584, 4.051, 7.907], [8.14, 9.367, 14.375], [0.073, 6.4, 10.193], [3.279, 3.772, 10.508], [2.352, 7.379, 5.63], [8.678, 5.124, 7.524], [3.922, 2.448, 9.856], [8.903, 3.786, 9.622], [1.629, 8.667, 6.351], [9.301, 4.607, 13.685], [-0.31, 8.712, 12.66], [0.716, 0.618, 10.424], [5.475, 9.972, 14.709], [1.655, 8.47, 7.977], [7.398, 9.168, 8.44], [2.905, 9.666, 11.425], [7.037, 10.06, 11.26], [2.451, 4.269, 14.686], [3.836, 0.393, 6.208], [2.869, 3.189, 7.439], [1.664, 0.195, 11.69], [0.127, 3.354, 7.742], [9.178, 9.796, 13.272], [7.943, 5.652, 6.16], [7.91, 9.407, 5.34], [1.733, 1.178, 9.273], [6.96, 10.434, 7.519], [-0.087, 9.841, 9.855], [5.672, 6.67, 7.803], [6.789, 10.482, 5.899], [5.194, 10.15, 5.658], [3.801, 10.336, 10.249], [6.184, 9.096, 12.228], [5.534, 3.272, 6.565], [5.086, 9.0, 13.423], [0.074, 8.82, 5.863], [6.182, 8.06, 8.499], [6.534, 6.389, 6.472], [7.602, 4.289, 5.287], [2.514, 9.981, 5.956], [3.943, 3.288, 6.209], [6.325, 0.917, 10.821], [9.007, 8.393, 6.065], [1.41, 8.193, 16.137], [3.984, 0.674, 7.814], [2.973, 6.073, 6.377], [8.116, 2.613, 7.19], [3.692, 1.853, 5.454], [1.909, 6.315, 12.858], [1.958, 4.262, 9.565], [9.042, 3.619, 8.038], [3.614, 4.779, 5.555], [7.008, 1.477, 5.254], [0.819, 8.37, 17.635], [8.846, 6.849, 5.513], [4.269, 5.05, 10.685], [2.568, 3.593, 11.962], [8.65, 8.45, 7.664], [5.913, 5.393, 8.771], [3.373, 1.04, 9.254], [10.2, 1.728, 11.008], [9.368, 1.947, 12.378], [6.346, 2.31, 11.659], [5.902, 5.083, 10.369], [9.572, 5.713, 12.476], [6.252, 3.521, 10.639], [7.038, 2.917, 6.024], [7.687, 9.374, 9.974], [1.665, 5.462, 7.128], [5.167, 2.165, 12.753], [-0.491, 6.258, 23.264], [8.302, 0.922, 17.792], [2.104, 1.107, 19.191], [7.149, 7.999, 21.255], [4.429, 1.004, 21.45], [2.727, 1.369, 14.601], [7.194, 2.748, 23.209], [-0.206, 5.301, 14.798], [-0.496, 2.758, 23.269], [7.46, 10.473, 15.923], [4.023, 8.101, 18.957], [-0.761, 2.536, 18.06], [1.163, 4.613, 16.167], [-0.498, 9.761, 23.27], [5.902, 4.499, 22.836], [7.2, 7.927, 19.08], [8.49, 9.65, 19.628], [5.758, 9.428, 19.365], [6.967, 6.024, 11.041], [3.002, 6.279, 19.552], [7.15, 4.497, 21.251], [7.194, 9.744, 23.215], [4.429, 4.504, 21.446], [0.651, 8.009, 22.841], [-0.821, 1.006, 21.453], [-0.773, 9.584, 17.896], [1.899, 8.015, 21.254], [0.813, 2.837, 19.293], [5.828, 4.439, 17.376], [7.149, 0.996, 21.257], [4.429, 8.007, 21.448], [5.91, 2.521, 19.031], [4.381, 3.008, 17.684], [-0.823, 8.009, 21.454], [3.314, 2.754, 21.736], [5.9, 7.999, 22.84], [3.165, 1.27, 17.448], [0.436, 2.669, 16.205], [0.649, 1.009, 22.844], [7.199, 6.243, 23.21], [8.565, 2.753, 21.738], [8.238, 3.778, 17.23], [4.753, 2.752, 23.264], [1.945, 9.76, 23.214], [2.336, 8.253, 10.906], [10.025, 3.284, 13.091], [7.192, 4.366, 18.943], [4.044, 10.462, 16.135], [6.807, 3.556, 15.689], [0.305, 4.92, 17.953], [7.557, 1.812, 15.287], [6.755, 0.679, 19.096], [1.9, 4.507, 21.25], [1.95, 6.259, 23.205], [1.947, 2.762, 23.212], [8.567, 6.253, 21.738], [7.856, 4.534, 14.319], [7.92, 8.767, 17.292], [3.883, 8.773, 17.132], [8.563, 9.756, 21.741], [5.898, 0.999, 22.841], [9.988, 0.793, 13.542], [4.756, 6.252, 23.26], [3.317, 6.256, 21.732], [8.14, 6.137, 19.485], [-0.821, 4.504, 21.452], [3.066, 9.847, 19.635], [0.334, 0.65, 18.428], [0.654, 4.506, 22.839], [3.312, 9.756, 21.739], [4.752, 9.752, 23.267], [1.9, 1.013, 21.257], [0.807, 8.103, 9.67], [8.719, 5.578, 10.394], [3.687, 9.545, 12.814], [1.88, 4.594, 19.204], [2.034, 9.658, 15.616], [1.099, 5.032, 11.388], [4.868, 2.621, 15.71], [8.405, 10.483, 12.036], [0.209, 7.044, 13.536], [-0.662, 10.486, 16.066], [5.591, 6.891, 18.744], [7.83, 2.397, 12.357], [8.488, 2.902, 19.62], [3.485, 6.089, 14.178], [0.89, 0.929, 15.233], [4.801, 7.544, 14.022], [2.254, 6.78, 15.779], [3.275, 2.847, 19.583], [5.806, 0.403, 17.165], [2.837, 4.282, 17.405], [4.867, 4.695, 13.886], [3.782, 2.978, 13.837]]}, "run_times": ["melt and quench of 2 cells with the learned potential PET-MAD, 64 runs (166 atoms): 2,126 to 6,181 s each on 4 vCPUs (AMD EPYC, Intel Xeon).", "r²SCAN relaxation, 127 runs (166 atoms): 137 to 1,280 s each on 16 vCPUs (AMD EPYC, Intel Xeon).", "HSE06 single point, 4 runs (166 atoms): 487 to 764 s each on 16 vCPUs (AMD EPYC, Intel Xeon)."]}